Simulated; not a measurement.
{"film": "amorphous In–Ga oxide (In:Ga = 3:1)", "defect": "an oxygen vacancy", "method": "Plane-wave PAW DFT in VASP 6.6.1, with the potentials In_d, Ga_d_GW, Zn, O and H, at 450 eV, in a periodic amorphous cell of about 72 metal atoms, made self-consistent at the one k-point (¼, ¼, ¼). Each run begins with a rough one in PBEsol, which in a charged cell gives a BRMIX warning, as it starts from neutral atoms. Every run is a single point at a structure that r²SCAN relaxed in our DFT code, in a cell that a learned potential had quenched. A defect's structure is a minimum from a search about one site. It needn't be the lowest there, nor its charge the stable one. The cell has one defect for about 100 O, and a uniform background cancels any charge. Its O are matched to the perfect film's by the least movement, which also names any vacant site, and a distance from the defect is from the nearest of that site and its H. r²SCAN and LAK are meta-GGAs, and HSE06 is a screened hybrid. A quadrupole coupling, as NMR sees it, is C_Q = eQV_zz/h, where V_zz is the largest principal value in size of the electric field gradient at the nucleus, with the atoms at rest and no spin. η is that tensor's asymmetry, from 0 to 1, and near 1 the sign of C_Q means little. Q is 2.85783 for ²H, −25.58 for ¹⁷O, 772 for ¹¹⁵In, 107 for ⁷¹Ga and 122 for ⁶⁷Zn, in mb (Pyykkö, Mol. Phys. 116, 1328, 2018), the last good to 8%. The cores are frozen, so their polarisation is left out. The atoms described are any H, any hydroxyl's O, the nearest metal to any H on metal and, where electrons are trapped, the nearby metal or pair of metals whose spheres gain most s electrons in r²SCAN. Beside an H, those must also match the metals that hold the electrons in our DFT code. If that leaves no O or no metal, the most changed one is added, which is that within 4 Å whose 1s level the defect moves most, up or down. In, Ga and Zn count as bonded to O within 2.65, 2.35 and 2.5 Å, and to H within 2.45, 2.2 and 2.25, and H to O within 1.3.", "film's_making": "The film is modelled by 8 cubic, periodic and stoichiometric cells of 180 atoms, with no surface and no hydrogen of their own. A learned potential cooled each from a melt, at 10 K/ps from 1,900 to 700 K, at no pressure. r²SCAN relaxed the cells to zero pressure, though a cube keeps a shear stress of about 1 GPa, and aged them: it put a vacancy (neutral, and +2) or a proton at each O, or a hydride beside each metal atom, relaxed, undid that and relaxed again, and kept any form that was over 0.04 eV lower with no O–O or metal–metal bond. A wider search can still find lower ones. A sputtered or ALD film isn't made so, and its structure may differ.", "known_errors": "Against PySCF's r²SCAN with all electrons in 11 small molecules, the gradients at In, Ga and Zn were on average 10 to 12% too small with the usual potentials, and 2 to 4% with semicore ones, which free the next s and p shells. With either they were about 4% too small at O, and 3% too large at H. In four cells of amorphous InGaZnO₄, semicore potentials raised In's by 10%, Ga's by 9% and Zn's by 4%. No value here is corrected for that. In five defects' cells with the usual potentials, a cutoff of 600 eV or four k-points moved an element's in r²SCAN by under 1% on average. No larger cell was tried, and no second code has repeated a film.", "lab_check": "Against seven measured couplings of Zn, Ga and O in crystalline oxides and hydroxides, r²SCAN's median miss was 20%, which misses our bar of 15%, LAK's 20% and HSE06's 18%. r²SCAN's were 20 to 26% too small at three Ga, 43% at the one Zn, and up to 17% too large at three O. With semicore potentials, which we tried afterwards, its median miss was 18%. We found none at In or H, or in a film.", "series": "Quadrupole couplings: oxygen vacancies in amorphous In–Ga oxide (In:Ga = 3:1)", "cell": {"name": "cell 4, site 122", "atoms_with_no_defect": "In54 Ga18 O108", "side_Å": 13.26, "film's_density_g/cm³": 6.51}, "charge": "+2", "metals_about_the_vacant_site_in_the_perfect_film": "In2Ga", "atoms_within_4_Å_of_the_defect_or_described_below,_by_their_numbers_in_this_cell,_xyz_in_Å": "the vacant site: 0.00 0.00 0.00; O 82: 0.39 -0.41 -1.69; In 17: 0.92 1.67 -0.76; Ga 59: -1.35 -1.09 -1.65; O 174: -1.71 -1.78 0.00; In 40: 2.24 -1.47 -0.81; O 175: 2.85 0.40 -0.12; O 135: -1.01 2.47 -1.25; O 97: 1.63 2.23 1.17; In 31: -0.54 -2.63 1.48; O 161: 1.43 -2.73 0.54; O 127: -3.00 0.75 0.73; O 83: -0.29 1.16 2.98; O 144: -2.37 0.37 -2.22; In 18: -2.17 0.67 2.60; O 88: 0.60 -1.81 3.06; Ga 64: 0.41 2.75 2.43; O 128: 2.17 1.72 -2.46; O 75: -2.31 -1.37 2.66; Ga 68: 3.25 1.09 1.62; In 36: -2.93 2.46 -0.39; In 23: 1.35 0.02 -3.72; In 37: -3.63 -1.32 0.88", "about_this_form": ["The film doesn't go back once this defect is undone, so its changes include a lasting rearrangement."], "nuclei": [{"nucleus": "¹⁷O of atom 175", "is": "the most changed O within 4 Å", "neighbours_(and_how_many_O_each_metal_has)": "Ga at 1.91 Å (5 O), In at 2.09 Å (5 O), In at 2.35 Å (6 O), In at 2.40 Å (6 O)", "from_the_defect_Å": 2.88, "in_the_perfect_film": "Ga at 1.86 Å (5 O), In at 2.07 Å (5 O), In at 2.17 Å (6 O)", "moved_from_there_Å": 0.27, "in_the_perfect_film_in_r²SCAN": {"C_Q_MHz": 5.62, "η": 0.48}, "C_Q_MHz": {"r²SCAN": -2.66, "LAK": 2.48, "HSE06": -2.83}, "η": {"r²SCAN": 0.94, "LAK": 0.94, "HSE06": 0.87}}, {"nucleus": "¹¹⁵In of atom 17", "is": "the most changed metal within 4 Å", "neighbours": "O at 2.11, 2.14, 2.15, 2.21, 2.34 and 2.40 Å; nearest metal In at 3.24 Å", "from_the_defect_Å": 2.05, "in_the_perfect_film": "O at 2.10, 2.11, 2.14, 2.17 and 2.18 Å; nearest metal Ga at 3.15 Å", "moved_from_there_Å": 0.41, "in_the_perfect_film_in_r²SCAN": {"C_Q_MHz": 144, "η": 0.45}, "C_Q_MHz": {"r²SCAN": 129, "LAK": 127, "HSE06": 137}, "η": {"r²SCAN": 0.64, "LAK": 0.65, "HSE06": 0.62}}], "other_atoms_within_4_Å": {"columns": "the atom (and its neighbours), its distance from the defect in Å, C_Q in MHz in the perfect film in r²SCAN, the same here in r²SCAN, LAK and HSE06, and η here in r²SCAN", "rows": ["O 82 (In3Ga) 1.78 -2.02 -2.40 -2.26 -2.50 0.47", "Ga 59 (4 O) 2.40 19.8 18.1 18.1 18.6 0.11", "O 174 (In2Ga, was In3Ga) 2.47 2.88 5.47 5.07 5.74 0.57", "In 40 (5 O) 2.80 -190 -339 -337 -359 0.43", "O 135 (In3) 2.95 6.16 6.13 5.83 6.37 0.30", "O 97 (In2Ga2) 3.00 3.09 2.60 2.46 2.68 0.18", "In 31 (6 O, was 5 O) 3.07 213 222 220 232 0.50", "O 161 (In2Ga) 3.13 5.63 4.44 4.16 4.66 0.61", "O 127 (In3) 3.18 5.66 6.44 5.94 6.73 0.36", "O 83 (In2Ga) 3.21 6.30 5.73 5.17 6.03 0.18", "O 144 (InGa2) 3.27 5.81 5.06 4.76 5.26 0.21", "In 18 (4 O) 3.46 -302 -185 -182 -196 0.72", "O 88 (In3) 3.61 5.91 5.96 5.41 6.30 0.22", "Ga 64 (4 O) 3.69 -18.5 -11.9 -11.9 -12.3 0.91", "O 128 (In4) 3.71 3.38 2.41 2.26 2.54 0.39", "O 75 (In4) 3.78 -1.97 -2.98 -2.71 -3.22 0.72", "Ga 68 (5 O) 3.79 16.1 13.3 13.3 13.7 0.10", "In 36 (5 O) 3.85 133 234 232 244 0.31", "In 23 (6 O) 3.95 -215 -157 -155 -166 0.91", "In 37 (6 O) 3.96 72 -149 -149 -158 0.53"]}, "run_times": ["r²SCAN ground state, with core levels and field gradients, in VASP, 2 runs (179 to 180 atoms): 552 to 880 s each on 16 vCPUs (AMD EPYC).", "LAK ground state, with core levels and field gradients, in VASP (179 atoms): 511 s on 16 vCPUs (AMD EPYC).", "HSE06 ground state, with core levels and field gradients, in VASP (179 atoms): 2,881 s on 16 vCPUs (Intel Xeon)."]}